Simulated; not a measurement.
{"formula": "CaTa4O11", "space_group": "P6_322", "property": "the band gap as a Kohn–Sham gap plus an explicit derivative discontinuity", "method": {"name": "the GLLB-SC potential, starting from the crystal as relaxed in r²SCAN", "program": "GPAW 26.7.0", "run_in": "GLLB-SC", "in_general": "Kuisma and colleagues' potential (2010) models exact exchange, and jumps when an electron is added. It runs self-consistently on the ground state's structure, in any antiferromagnetic order, without spin–orbit coupling. Against measured gaps (Tran and Blaha's list, 2017), at measured cells, ours err by 0.35 eV without bias for 29 common s–p semiconductors. They average 0.8 eV too high for 19 wide-gap insulators, and 0.9 too low for four copper(I) compounds. GPAW gives the levels and the discontinuity, and our own scripts find the band edges. Any check in JDFTx uses pseudopotentials from an atomic solver of our own, since it can't read GPAW's files."}, "values": {"band_gap_in_GLLB-SC_in_eV": 6.08, "excess_of_the_least_direct_gap_over_the_band_gap_in_GLLB-SC_in_eV": 0.08}, "structure": {"cell": {"a": 6.222, "c": 12.287}, "sites": [["Ca", "2c", "1/3", "2/3", 0.25], ["Ta", "2d", "1/3", "2/3", 0.75], ["Ta", "6g", 0.6414, 0, 0], ["O", "4f", "1/3", "2/3", 0.034], ["O", "6g", 0.2457, 0, 0], ["O", "12i", 0.0545, 0.4343, 0.6557]], "relaxed_in": "r²SCAN", "starting_structure": "a measured one from the Crystallography Open Database"}, "notes_on_the_results": {"notes": ["Band gap in GLLB-SC, by GPAW, on the structure that r²SCAN gave: 6.08 eV, indirect, from A to a point near k = (0.32, 0.32, 0.2). The least direct gap is 6.15 eV, at a point near k = (0, 0, 0.25). Here k is in the reciprocal axes of the conventional cell.", "The Kohn–Sham levels lie 4.79 eV apart, and the derivative discontinuity raises the empty ones by 1.29 eV.", "Band gap in r²SCAN itself, by our DFT code in the ground state: 4.09 eV, indirect, from A to a point near k = (0.32, 0.32, 0.2)."]}, "run_times": {"this_calculation": ["GPAW, GLLB-SC ground state and band-edge search (32 atoms, 32 k-points): 25 min on 16 vCPUs (Intel Xeon)."]}}